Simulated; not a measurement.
{"formula": "Sc6AgIn5", "space_group": "P2/m", "property": "relaxed structure and formation energy", "method": {"name": "r²SCAN", "program": "dft", "known_error": "On alloys and other crystals with few anions or none in our tests, it missed measured formation enthalpies by 0.05 eV per atom and volumes by 1.5% on average. Its competing phases and elements may have used any of our builds. Put on one zero, their energies agreed within 0.13 meV per atom in nine of ten, but about one magnetic run in fifty ended in another state."}, "notes": ["A learned potential took the relaxation's first steps, and DFT finished it. No distortion of lower symmetry was looked for, except any that an order of spins or orbitals brings, so the crystal may be unstable against one.", "The hull is built from a list of measured and predicted phases of these elements, in the same method. Most of those were relaxed by a learned potential and then loosely by DFT, which in a few left the potential's cell as it was.", "In our tests the cohesive energies of 22 transition metals missed by 0.4 eV per atom on average, and a compound carries its elements' errors in proportion.", "The states at the Fermi level are averaged over about 0.1 eV.", "A label such as Sc1 counts that element's sites, in the structure's order.", "The formation energy is relative to hcp Sc (ferromagnetic in r²SCAN, unlike the real metal; the moments lower that metal by about 40 meV per Sc atom), fcc Ag and tetragonal In."], "caution": "Some of these results are doubtful; see the notes after them.", "structure": {"cell": {"a": 5.097, "b": 6.814, "c": 7.85, "beta": 104.58}, "sites": [["Sc", "2i", 0, 0.2469, 0], ["Sc", "4o", 0.3562, 0.2459, 0.6716], ["Ag", "1d", 0.5, 0, 0], ["In", "1e", 0.5, 0.5, 0], ["In", "2m", 0.1434, 0, 0.33], ["In", "2n", 0.1468, 0.5, 0.3381]], "relaxed_in": "r²SCAN", "before_relaxation": {"source": "a guess, made by putting other elements into a known structure and scaling its cell", "space_group": "Cmmm", "cell": {"a": 5.012, "b": 15.045, "c": 7.033}, "sites": [["Sc", "4k", 0, 0, 0.2455], ["Sc", "8n", 0, 0.3355, 0.2461], ["Ag", "2b", 0.5, 0, 0], ["In", "2c", 0.5, 0, 0.5], ["In", "4i", 0, 0.1624, 0], ["In", "4j", 0, 0.1673, 0.5]]}}, "values": {"formation_energy_eV_per_atom": -0.489, "energy_above_hull_meV_per_atom": 25, "cohesive_energy_eV_per_atom": 3.74, "band_gap_eV": 0.0, "states_at_fermi_level_per_eV_per_atom": 0.63, "unenhanced_sommerfeld_coefficient_mJ_per_K2_per_mol_of_atoms": 1.47, "density_g_per_cm3": 5.99, "volume_Å3_per_atom": 21.99, "magnetic_order": "antiferromagnetic", "kind_of_order_is_decided_in_this_method": false, "net_moment_μB_per_formula_unit": 0.0, "dimensions_of_bonding": 3, "is_polar": false, "nearest_neighbours_Å": {"Sc–Ag": 3.01, "Sc–In": 3.02}, "neighbours": {"Sc1": "6 In (2 at 3.02, 2 at 3.08 and 2 at 3.10 Å), 2 Ag at 3.05 Å and 6 Sc at 3.36 to 3.63 Å", "Sc2": "1 Ag at 3.01 Å, 7 In at 3.04 to 3.12 Å and 5 Sc at 3.35 to 3.63 Å", "Ag": "8 Sc (4 at 3.01 and 4 at 3.05 Å) and 4 In (2 at 3.41 and 2 at 3.52 Å)", "In1": "8 Sc (4 at 3.04 and 4 at 3.08 Å), 2 Ag at 3.41 Å and 2 In at 3.56 Å", "In2": "8 Sc (2 at 3.02, 4 at 3.05 and 2 at 3.12 Å), 3 In (1 at 3.35 and 2 at 3.41 Å) and 1 Ag at 3.52 Å", "In3": "8 Sc (2 at 3.08, 2 at 3.09 and 4 at 3.10 Å) and 4 In (1 at 3.26, 2 at 3.41 and 1 at 3.56 Å)"}, "lowest_mixture_of_other_formulas": [{"formula": "ScIn", "space_group": "P4/mmm", "share_of_atoms": 0.75, "formation_energy_eV_per_atom": -0.556, "structure_is_from": "the Materials Project"}, {"formula": "ScAg2", "space_group": "I4/mmm", "share_of_atoms": 0.125, "formation_energy_eV_per_atom": -0.292, "structure_is_from": "the Materials Project"}, {"formula": "Sc2In", "space_group": "P6_3/mmc", "share_of_atoms": 0.125, "formation_energy_eV_per_atom": -0.477, "structure_is_from": "the Materials Project"}], "energy_above_that_mixture_meV_per_atom": 25}, "notes_on_the_results": {"notes": ["The crystal's relaxation began in space group Cmmm with 12 atoms in the primitive cell, and didn't keep that symmetry.", "Another structure of this formula, one from Alexandria in space group Cmmm, lies 8 meV per atom below the crystal. That structure has a formation energy of −0.497 eV per atom and 21.9 Å³ per atom, and is listed with 12 atoms in its primitive cell. On its own mesh of k-points, that structure's gap is zero in r²SCAN.", "The magnetic order is undecided, since the lowest states are too close to rank with confidence. DFT often gives a metal weak moments that the real one lacks, so this one's may not be real."]}, "run_times": {"relaxation_and_ground_state": ["The learned potential PET-MAD, first guess at the structure, which DFT may not use (12 atoms): 12 s on 4 vCPUs (Intel Xeon).", "r²SCAN single point, 11 runs (12 atoms): from 14 s (144 k-points, light settings) to 95 s (144 k-points, spin-polarised, light settings) on 4 vCPUs (AMD EPYC), summing to 9.4 min.", "r²SCAN single point, 35 runs (spin-polarised): from 9 s (12 atoms, 160 k-points, light settings) to 3.8 min (24 atoms, 80 k-points, light settings) on 16 vCPUs, summing to 30 min.", "r²SCAN relaxation, 3 runs: from 9 s (12 atoms, 144 k-points, 4 steps) to 3.8 min (24 atoms, 210 k-points, spin-polarised, 7 steps) on 16 vCPUs, summing to 6.1 min.", "r²SCAN single point with band energies (24 atoms, 210 k-points, bands at 162 k-points, spin-polarised): 2.3 min on 16 vCPUs (AMD EPYC).", "Together these used 11 vCPU-hours."]}}